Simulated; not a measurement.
{"formula": "CaMgBi2", "space_group": "P4/nmm", "property": "electric field gradients and quadrupole couplings", "method": {"name": "r²SCAN+rVV10", "program": "dft", "known_error": "In our tests on 74 crystals, 83 quadrupole couplings of various elements lay typically 10% from the measured ones, and within 25% four times in five, though small ones can be far off."}, "notes": ["The gradients are for atoms at rest. Vzz is the tensor's principal value of largest size. A coupling is the size of eQVzz/h, for the isotope's tabulated quadrupole moment Q (Stone, IAEA, INDC(NDS)-0833, 2021, and for Bi arXiv:2503.19488). A site's number counts its element's sites in the structure's order. The gradients are calculated with harder PAW data than usual, which can change the gradients at elements other than Bi by about a tenth.", "Spin–orbit coupling is left out, which can move the gradients at and beside Bi. In our tests it moved some heavy elements' by next to nothing, and Bi's in Bi₂Se₃ by over half."], "caution": "Some of these results are doubtful; see the notes after them.", "structure": {"origin_choice": 2, "cell": {"a": 4.533, "c": 11.447}, "sites": [["Ca", "2c", 0.25, 0.25, 0.2796], ["Mg", "2a", 0.75, 0.25, 0], ["Bi", "2b", 0.75, 0.25, 0.5], ["Bi", "2c", 0.25, 0.25, 0.8328]], "relaxed_in": "r²SCAN+rVV10", "starting_structure": "a calculated one from the Alexandria database"}, "values": {"sites": {"Ca": {"Vzz_1e21_V_per_m2": 0.1, "asymmetry": 0.0, "isotope": "43Ca", "quadrupole_coupling_size_MHz": 0.099, "highest_NQR_line_MHz": 0.021}, "Mg": {"Vzz_1e21_V_per_m2": 0.1, "asymmetry": 0.0, "isotope": "25Mg", "quadrupole_coupling_size_MHz": 0.49, "highest_NQR_line_MHz": 0.147}, "Bi1": {"Vzz_1e21_V_per_m2": -97.6, "asymmetry": 0.0, "Vzz_axis": "along c", "isotope": "209Bi", "quadrupole_coupling_size_MHz": 996, "highest_NQR_line_MHz": 166}, "Bi2": {"Vzz_1e21_V_per_m2": 16.0, "asymmetry": 0.0, "Vzz_axis": "along c", "isotope": "209Bi", "quadrupole_coupling_size_MHz": 164, "highest_NQR_line_MHz": 27.3}}}, "ground_state": {"method": "r²SCAN+rVV10", "program": "dft", "energy_above_hull_meV_per_atom": 33, "magnetic_order": "none"}, "notes_on_the_results": {"notes": ["By Löwdin's projections, Bi1's p orbital along the axis of Vzz holds 1.51 electrons, and the two across it 0.98 each on average; Bi2's p orbital along the axis of Vzz holds 1.47 electrons, and the two across it 1.52 each on average. These counts move charge from anions to cations, so they compare only between sites with like neighbours, and to about 0.03 electron. In our tests such counts followed large changes of a gradient, but not always those of about 10%.", "At Ca and Mg, a coarser mesh of k-points may change the gradient by up to a quarter, or by 0.04 × 10²¹ V/m² where it is small."]}, "run_times": {"this_property": ["r²SCAN+rVV10 single point with electric field gradients, 2 runs (8 atoms, 800 eV cutoff): 23 s (784 k-points) and 39 s (1,620 k-points) on 16 vCPUs (AMD EPYC).", "r²SCAN+rVV10 single point (8 atoms, 384 k-points): 24 s on 4 vCPUs (AMD EPYC).", "Together these used 18 vCPU-minutes."]}}